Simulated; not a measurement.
{"formula": "NiSc7Cl12", "space_group": "R-3", "property": "relaxed structure and formation energy", "method": {"name": "r²SCAN", "program": "dft", "known_error": "On oxides and halides in our tests, it missed measured formation enthalpies by 0.07 eV per atom and volumes by 1% on average. Its competing phases and elements may have used any of our builds. Put on one zero, their energies agreed within 0.13 meV per atom in nine of ten, but about one magnetic run in fifty ended in another state."}, "notes": ["A learned potential took the relaxation's first steps, and DFT finished it. No distortion of lower symmetry was looked for, except any that an order of spins or orbitals brings, so the crystal may be unstable against one.", "The hull is built from a list of measured and predicted phases of these elements, in the same method. Most of those were relaxed by a learned potential and then loosely by DFT, which in a few left the potential's cell as it was.", "In our tests the cohesive energies of 22 transition metals missed by 0.4 eV per atom on average, and a compound carries its elements' errors in proportion.", "A label such as Sc1 counts that element's sites, in the structure's order.", "Our list of phases has no other structure of this formula, so none was compared.", "r²SCAN can choose the wrong magnetic order, or give one to a crystal that really has none."], "caution": "Some of these results are doubtful; see the notes after them.", "values": {"formation_energy_eV_per_atom": -2.088, "energy_above_hull_meV_per_atom": 0, "cohesive_energy_eV_per_atom": 4.51, "band_gap_eV": 0.25, "gap_is_direct": false, "least_direct_gap_eV": 0.34, "density_g_per_cm3": 2.88, "volume_Å3_per_atom": 23.06, "magnetic_order": "ferromagnetic", "kind_of_order_is_decided_in_this_method": false, "net_moment_μB_per_formula_unit": 1.0, "dimensions_of_bonding": 3, "is_polar": false, "nearest_neighbours_Å": {"Ni–Sc": 2.41, "Sc–Cl": 2.57}, "neighbours": {"Ni": "6 Sc at 2.41 Å [octahedron]", "Sc1": "6 Cl at 2.57 Å [ScCl₆ octahedron]", "Sc2": "1 Ni at 2.41 Å and 5 Cl at 2.58 to 2.73 Å", "Cl1": "3 Sc (1 at 2.58, 1 at 2.64 and 1 at 2.73 Å)", "Cl2": "3 Sc (1 at 2.57, 1 at 2.62 and 1 at 2.65 Å)"}, "shortest_distances_of_other_pairs_Å": {"Sc–Sc": 3.4}, "lowest_mixture_of_other_formulas": [{"formula": "Sc2Cl3", "space_group": "Pbam", "share_of_atoms": 0.5, "formation_energy_eV_per_atom": -2.037, "structure_is_from": "our own calculations"}, {"formula": "ScCl3", "space_group": "R-3", "share_of_atoms": 0.4, "formation_energy_eV_per_atom": -2.446, "structure_is_from": "the Materials Project"}, {"formula": "ScNi", "space_group": "Pm-3m", "share_of_atoms": 0.1, "formation_energy_eV_per_atom": -0.466, "structure_is_from": "the Materials Project"}], "energy_above_that_mixture_meV_per_atom": -45}, "structure": {"cell": {"a": 13.258, "c": 9.09}, "sites": [["Ni", "3a", 0, 0, 0], ["Sc", "3b", 0, 0, 0.5], ["Sc", "18f", 0.0439, 0.1662, 0.8481], ["Cl", "18f", 0.0233, 0.5844, 0.6584], ["Cl", "18f", 0.0487, 0.1763, 0.3357]], "relaxed_in": "r²SCAN", "before_relaxation": {"source": "a calculated one from the Open Quantum Materials Database", "space_group": "R-3", "cell": {"a": 13.254, "c": 9.082}, "sites": [["Ni", "3a", 0, 0, 0], ["Sc", "3b", 0, 0, 0.5], ["Sc", "18f", 0.0444, 0.1673, 0.8475], ["Cl", "18f", 0.0229, 0.5849, 0.6588], ["Cl", "18f", 0.0485, 0.1763, 0.3365]]}}, "notes_on_the_results": {"notes": ["Through its 6 Cl, Sc1 shares edges with 6 Sc. Through its 5 Cl, Sc2 shares edges with 2 Sc, and corners with 6 Sc (Sc–Cl–Sc 81 to 178°). That count leaves out Ni.", "The formation energy is relative to ferromagnetic fcc Ni, hcp Sc (ferromagnetic in r²SCAN, unlike the real metal; the moments lower that metal by about 40 meV per Sc atom) and Cl₂ molecules.", "The relaxed crystal is itself among the listed phases, one built by analogy with a form of CoSc₇Cl₁₂.", "The magnetic order is undecided, since the lowest states are too close to rank with confidence. The spins lie 8.2 Å or more apart and hardly couple, so they would be paramagnetic at all but the lowest temperatures.", "The band gap is indirect, from the zone-boundary point k = (0, 1, 0.5) to the zone-boundary point k = (0.5, 0.5, 0). Both edges of the gap belong to the majority spin. The least direct gap within one spin lies at a point near k = (0.45, 0.39, 0.11). Here k is in the reciprocal axes of the conventional cell.", "Without a U, the gap in r²SCAN of a compound with moments on an open d shell can be several times too narrow."]}, "run_times": {"relaxation_and_ground_state": ["r²SCAN single point, 2 runs (20 atoms): 16 s (54 k-points, light settings) and 21 s (3×3×3 k-mesh, spin-polarised) on 4 vCPUs (AMD EPYC).", "r²SCAN single point, 8 runs (spin-polarised): from 11 s (20 atoms, 54 k-points, light settings) to 64 s (40 atoms, 64 k-points) on 16 vCPUs (AMD EPYC), summing to 3.5 min.", "r²SCAN relaxation (20 atoms, 54 k-points, spin-polarised, 5 steps): 27 s on 16 vCPUs (AMD EPYC).", "r²SCAN single point, 4 runs (spin-polarised, light settings): from 8 s (20 atoms, 4×4×4 k-mesh) to 66 s (40 atoms, 32 k-points) on 16 vCPUs, summing to 2.0 min.", "r²SCAN single point with band energies, 3 runs (20 atoms, 128 k-points, spin-polarised): from 19 s (bands at 15 k-points) to 24 s (bands at 44 k-points) on 16 vCPUs (AMD EPYC), summing to 66 s.", "Together these used 1.9 vCPU-hours."]}}